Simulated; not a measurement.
{"series": "AlCl2F* → AlCl2* + F* on IrAl(110)", "what_changes": "the layer that covers the face", "about": "These values are gathered from the members' own records, and the series may have further members that aren't given here. A pair of members is compared in the methods that have both. The methods disagree on it if two put it in opposite orders, each by more than any stated margin, and it's otherwise too close to tell if one is within that margin. Signs are counted likewise. A percentage is null where the mean size is within the margin. Agreement between methods doesn't show that they're right.", "quantities": [{"quantity": "the top above the free molecule, in eV", "methods_and_checks": ["Plane-wave PAW DFT. rev-vdW-DF2 made the structures and vibrations, from starts that learned potentials proposed, and r²SCAN+rVV10, optB88-vdW and RPBE are single points on those structures. optB88-vdW is close kin to rev-vdW-DF2, so their agreement shows little. RPBE has no dispersion, so it binds large fragments too weakly, to the slab and to each other. A star marks what is adsorbed. Energies are electronic, with no zero-point energy unless they say so. PET-MAD ran with D3 dispersion. A covered cell keeps its whole layer, and no barrier to getting through that is counted. Against 15 barriers of small molecules on Ru, Rh, Ir and NiAl, derived from measurements (three are those of functionals that match molecular beams, one of them RPBE), the mean absolute error was 0.41 eV (46% of the mean size) in rev-vdW-DF2, 0.50 (55%) in r²SCAN+rVV10, 0.35 (39%) in optB88-vdW and 0.16 (18%) in RPBE. On average rev-vdW-DF2 put the 7 from the gas 0.56 eV (77%) too low, the 5 splittings on the surface 0.29 eV (31%) too low and the 3 recombinations 0.28 eV (22%) too high. In rev-vdW-DF2, 29 differences between them of over 0.2 eV (0.87 on average) were 58% off, and 86% had the right sign. So rev-vdW-DF2 missed our pass mark (0.2 eV and 25%, with differences under 50% off and 85% right in sign). RPBE met it. Trends between faces are barely tested. No measured case had a halogen, a precursor or a large ligand, or was on Mo or a silicide. That check is of clean faces. Among spectators only two values were checked, water's binding among O on Ru and CO's barrier to burning among O on Rh (with 0.44 of a layer, against the measured 0.5), and the mean absolute error was 0.18 eV (20% of the mean size) in rev-vdW-DF2, 0.33 (37%) in r²SCAN+rVV10, 0.18 (21%) in optB88-vdW and 0.27 (30%) in RPBE. These are too few for a pass."], "members": [{"member": "none", "note": "The saddle's mode hardly changes the reacting Al–F distance, so it's mainly another motion, such as a turn, a slide or an approach to the slab.", "rev-vdW-DF2": -1.07, "r²SCAN+rVV10": -1.31, "optB88-vdW": -1.12, "RPBE": -0.29}, {"member": "F*, 12 in the cell, or 11.7 a nm²", "note": "On the lowest proposed path DFT couldn't converge this step's saddle, so the barrier is only an estimate, which may be too high or too low. Its own record lists doubts. ", "r²SCAN+rVV10": -0.57, "optB88-vdW": -0.17, "RPBE": 1.21}]}]}